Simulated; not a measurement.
{"formula": "Sc3Ru2Ir", "space_group": "P4/mmm", "property": "Mössbauer parameters", "of": {"nucleus": "99Ru"}, "method": {"name": "r²SCAN", "program": "dft", "known_error": "In our tests its isomer shifts missed 11 measured ones by 0.06 mm/s on average, of a range of 1.9."}, "notes": ["The parameters are for atoms at rest. Velocities are for the γ ray of 89.4 keV. The coupling is eQVzz, for the excited level's tabulated quadrupole moment Q of +231 mb (Stone, IAEA, INDC(NDS)-0833, 2021).", "The isomer shift is against Ru metal, from the density at the nucleus by a straight line that is fitted to the measured shifts of 11 sites. Four of those are complex ions, which we calculated in salts of our own choice. We haven't compared this nucleus's calculated couplings with measured ones.", "Spin–orbit coupling is left out, which can move the gradients at and beside Ir. In our tests it moved some heavy elements' by next to nothing, and Bi's in Bi₂Se₃ by over half."], "caution": "Some of these results are doubtful; see the notes after them.", "values": {"sites": {"Ru": {"isomer_shift_mm_per_s": -0.12, "quadrupole_coupling_mm_per_s": 0.04, "Vzz_1e21_V_per_m2": 0.46, "asymmetry": 0, "Vzz_axis": "along c"}}}, "structure": {"cell": {"a": 3.196, "c": 9.598}, "sites": [["Sc", "1a", 0, 0, 0], ["Sc", "2g", 0, 0, 0.3301], ["Ru", "2h", 0.5, 0.5, 0.1664], ["Ir", "1d", 0.5, 0.5, 0.5]], "relaxed_in": "r²SCAN", "starting_structure": "a calculated one from the Open Quantum Materials Database"}, "ground_state": {"method": "r²SCAN", "program": "dft", "energy_above_hull_meV_per_atom": 14, "magnetic_order": "none"}, "notes_on_the_results": {"notes": ["At Ru, a coarser mesh of k-points changes the quadrupole coupling by 0.01 mm/s.", "By Löwdin's projections, Ru's d orbitals hold 7.62 electrons, and dxy + dx²−y² − (dxz + dyz)/2 − dz² is +0.01, with z along the axis of Vzz. These counts move charge from anions to cations, so they compare only between sites with like neighbours, and to about 0.03 electron. A positive imbalance makes Vzz more positive, but uneven p orbitals, which aren't counted, often outweigh it.", "The remaining notes are on the crystal's structure and ground state.", "The crystal lies 14 meV per atom above another structure of this formula, one built by analogy with a form of Sc₃Co₂Ir, in space group P-3m1."]}, "run_times": {"this_property": ["r²SCAN single point with electric field gradients (6 atoms, 3,888 k-points): 11 s on 16 vCPUs (AMD EPYC).", "r²SCAN single point with electric field gradients (6 atoms, 1,960 k-points): 13 s on 4 vCPUs (AMD EPYC).", "r²SCAN single point (6 atoms, 968 k-points): 14 s on 4 vCPUs (AMD EPYC).", "Together these used 4.7 vCPU-minutes."]}}